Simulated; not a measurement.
{"formula": "Hf3InB", "space_group": "Pm-3m", "property": "orbital make-up of the electronic states", "method": {"name": "r²SCAN, with Löwdin's projections of the states", "program": "our DFT code", "known_error": "In our tests on 61 crystals, our DFT code and VASP agreed within 0.05 eV on a centre and 1 point on a share nine times in ten, but another choice of orbitals often changes a share by 10 to 60% of itself, and typically moves a centre by 0.1 eV, or by 0.3 for an early metal's d and 0.7 for a metal's p."}, "notes": ["Our DFT code projects the states on free atoms' orbitals, made orthogonal by Löwdin's method, and our own script averages over energy, so counts and shares are approximate.", "A shell's centre is the mean energy of the middle 80% of its filled states, over all its element's atoms, and its marks are the means around their 10% and 90% points. Its count includes its share of the bonds, so a formally empty shell has one too.", "Energies are from the Fermi level, and states are counted down to −17 eV. A shell may have gaps between its marks, so its centre is a mean and needn't be a level. Weight in a distant band can pull a mark far out, and the centre too.", "Densities of states are of both spins, and are converged to about 5%, except beside narrow peaks and in dips. Those at the Fermi level are averaged over about 0.1 eV, so beside a steep edge they take in its tail.", "The rest of the states lies in shells that aren't named, such as most elements' outer s, or in no orbital, as between the atoms. Most metals' empty p shells aren't projected on, so their neighbours' counts and shares take in part of that weight.", "These states are calculated without spin–orbit coupling, which would split Hf 5d and In 5p."], "structure": {"cell": {"a": 4.585}, "sites": [["Hf", "3c", 0, 0.5, 0.5], ["In", "1a", 0, 0, 0], ["B", "1b", 0.5, 0.5, 0.5]], "relaxed_in": "r²SCAN", "starting_structure": "a calculated one from the Alexandria database"}, "values": {"filled_shells": {"Hf 5d": {"electrons_per_atom": 2.9, "centre_eV": -2.37, "lower_mark_eV": -6.0, "upper_mark_eV": -0.5}, "In 5s": {"electrons_per_atom": 1.1, "centre_eV": -6.35, "lower_mark_eV": -7.3, "upper_mark_eV": -4.3}, "In 5p": {"electrons_per_atom": 2.6, "centre_eV": -2.44, "lower_mark_eV": -5.1, "upper_mark_eV": -1.6}, "B 2p": {"electrons_per_atom": 2.6, "centre_eV": -2.81, "lower_mark_eV": -5.1, "upper_mark_eV": -1.2}}, "states_at_the_fermi_level_per_eV_per_atom": 0.46, "mean_states_per_eV_per_atom_in_ranges_from_the_fermi_level": {"−1.5 to 0 eV": 0.37, "−0.3 to 0 eV": 0.46, "0 to 0.3 eV": 0.46, "0 to 1.5 eV": 0.75}, "shares_at_the_fermi_level_percent": {"Hf 5d": 92, "B 2p": 4, "In 5p": 1, "the rest": 4}, "states_at_the_fermi_level_per_eV_per_atom_of_its_element": {"Hf 5d": 0.7, "In 5s": 0.0, "In 5p": 0.014, "B 2p": 0.08}}, "ground_state": {"method": "r²SCAN", "program": "our DFT code", "energy_above_hull_meV_per_atom": 18, "magnetic_order": "none"}, "notes_on_the_results": {"notes": ["Within 1.5 eV of the Fermi level the density of states, per eV and atom and averaged over about 0.1 eV, is highest (1.77) at +1.25 eV. Within 1.5 eV of the Fermi level it is lowest (0.18) at −1.10 eV."]}, "run_times": {"this_property": ["Our DFT code, r²SCAN single point with density of states (5 atoms, 8×8×8 k-mesh, 14×14×14 k-mesh for the density of states): 15 s on 4 vCPUs (AMD EPYC)."]}}